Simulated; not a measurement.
{"formula": "GaNb(PO4)2(SO4)", "space_group": "Cc", "property": "Pockels effect", "method": {"name": "r²SCAN perturbation theory for χ⁽²⁾, the Raman tensors, the Born charges and the vibrations at Γ, in a clamped cell at 0 K and at low optical frequency", "program": "The DFT code, with our own scripts for combining those by Veithen, Gonze and Ghosez's formula", "known_error": "In our tests of χ⁽²⁾, from which the electrons' part follows, on 17 crystals with gaps over 1.5 eV in r²SCAN, a main entry was typically 15% from the one measured with infrared light and at worst 3 times it, in NaNO₂, and small entries were far rougher."}, "notes": ["The electrons' response keeps r²SCAN's own gap, which is about 3.3 eV on its k-mesh, though a mesh can miss the band edges. The electrons' part of r doesn't rest on the vibrations, and is given for its own best directions.", "Here x lies along a, and z is normal to a and b.", "The remaining notes are on the crystal's structure and ground state.", "In a wide-gap oxide of Ti, V, Nb, Ta, Mo or W, the gap in r²SCAN is typically 0 to 15% below the measured edge of absorption, by our tests."], "values": {"largest_r_pm_per_V": null, "largest_n3r_pm_per_V": null, "largest_n3r_over_the_permittivity_along_the_field_pm_per_V": null, "largest_electrons_part_pm_per_V": 1.56, "refractive_indices_for_light_polarised": {"at θ = 19° from z and φ = 180° from x": 1.722, "along b": 1.754, "at θ = 71° from z and φ = 0° from x": 1.773}}, "structure": {"cell": {"a": 14.793, "b": 8.553, "c": 8.835, "beta": 124.46}, "sites": [["Ga", "4a", -0.0067, 0.2482, -0.0013], ["Nb", "4a", 0.2157, 0.2589, 0.644], ["P", "4a", 0.0944, 0.4709, 0.8119], ["P", "4a", 0.4637, 0.4081, 0.8041], ["S", "4a", 0.2527, 0.1081, 0.3243], ["O", "4a", 0.0393, 0.3662, 0.8701], ["O", "4a", 0.0178, 0.4278, 0.1504], ["O", "4a", 0.0705, 0.1703, 0.4668], ["O", "4a", 0.1493, 0.1725, 0.1762], ["O", "4a", 0.1833, 0.427, 0.4768], ["O", "4a", 0.1658, 0.3689, 0.7686], ["O", "4a", 0.2692, 0.1291, 0.5046], ["O", "4a", 0.2532, 0.0656, 0.8017], ["O", "4a", 0.3413, 0.1763, 0.32], ["O", "4a", 0.3668, 0.3268, 0.7998], ["O", "4a", 0.4642, 0.4202, 0.3368], ["O", "4a", 0.4488, 0.3765, 0.6237]], "relaxed_in": "r²SCAN", "starting_structure": "a calculated one from the Materials Project"}, "ground_state": {"method": "r²SCAN", "program": "dft", "energy_above_hull_meV_per_atom": 23, "magnetic_order": "none"}, "notes_on_the_results": {"notes": ["No r is given. A vibration at Γ is imaginary, at 33i cm⁻¹, so in r²SCAN the crystal would distort, unless zero-point motion or heat holds it. The ions' response is given only at a minimum. That vibration's kinetic energy is 97% O. Moving the atoms along the vibration at 33i cm⁻¹ would lower the space group to P1."]}, "run_times": {"this_property": ["r²SCAN DFPT Raman tensors and χ⁽²⁾ with their ground state (34 atoms, 2×2×2 k-mesh, 3×3×3 k-mesh for the density and further k-points of its own for the field's response): 3.6 min on 16 vCPUs (Intel Xeon).", "r²SCAN DFPT Γ-point phonons, permittivity and Born charges with their ground state (34 atoms, 24 k-points, further k-points of its own for the field's response): 2.0 min on 16 vCPUs (AMD EPYC).", "Together these used 90 vCPU-minutes."]}}